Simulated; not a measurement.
{"formula": "Sc8CoAl3", "space_group": "P6_3mc", "property": "electric field gradients and quadrupole couplings", "method": {"name": "r²SCAN", "program": "dft", "known_error": "In our tests on 74 crystals, none a known magnet or with a U, 83 quadrupole couplings lay typically 10% from the measured ones, but small ones can be far off, and in four salts with nearly degenerate d orbitals Fe's Mössbauer splittings were mostly 1.6 to 3 times too large."}, "notes": ["The gradients are for atoms at rest. Vzz is the tensor's principal value of largest size. A coupling is the size of eQVzz/h, for the isotope's tabulated quadrupole moment Q (Stone, IAEA, INDC(NDS)-0833, 2021). A site's number counts its element's sites in the structure's order."], "caution": "Some of these results are doubtful; see the notes after them.", "values": {"sites": {"Sc1": {"Vzz_1e21_V_per_m2": -2.71, "asymmetry": 0.0, "isotope": "45Sc", "quadrupole_coupling_size_MHz": 14.4, "highest_NQR_line_MHz": 3.09}, "Sc2": {"Vzz_1e21_V_per_m2": -1.45, "asymmetry": 0.0, "isotope": "45Sc", "quadrupole_coupling_size_MHz": 7.72, "highest_NQR_line_MHz": 1.66}, "Sc3": {"Vzz_1e21_V_per_m2": -2.54, "asymmetry": 0.27, "isotope": "45Sc", "quadrupole_coupling_size_MHz": 13.5, "highest_NQR_line_MHz": 2.88}, "Sc4": {"Vzz_1e21_V_per_m2": -2.52, "asymmetry": 0.5, "isotope": "45Sc", "quadrupole_coupling_size_MHz": 13.4, "highest_NQR_line_MHz": 2.8}, "Co": {"Vzz_1e21_V_per_m2": 1.09, "asymmetry": 0.0, "isotope": "59Co", "quadrupole_coupling_size_MHz": 11.1, "highest_NQR_line_MHz": 2.37}, "Al": {"Vzz_1e21_V_per_m2": 1.09, "asymmetry": 0.47, "Vzz_axis": "along c (towards a neighbouring Sc)", "isotope": "27Al", "quadrupole_coupling_size_MHz": 3.85, "highest_NQR_line_MHz": 1.11}}}, "structure": {"cell": {"a": 9.549, "c": 6.285}, "sites": [["Sc", "2a", 0, 0, 0], ["Sc", "2b", "1/3", "2/3", 0.1101], ["Sc", "6c", 0.1765, 0.8235, 0.7724], ["Sc", "6c", 0.4717, 0.5283, 0.4894], ["Co", "2b", "1/3", "2/3", 0.7072], ["Al", "6c", 0.1631, 0.8369, 0.2493]], "relaxed_in": "r²SCAN", "starting_structure": "a guess, made by putting other elements into another crystal's structure, and relaxing or resizing it with learned potentials"}, "ground_state": {"method": "r²SCAN", "program": "dft", "energy_above_hull_meV_per_atom": 0, "magnetic_order": "antiferromagnetic", "kind_of_order_is_decided_in_this_method": false}, "notes_on_the_results": {"notes": ["By Löwdin's projections, Al's p orbital along the axis of Vzz holds 0.93 electrons, and the two across it 1.00 each on average. These counts move charge from anions to cations, so they compare only between sites with like neighbours, and to about 0.03 electron. In our tests an imbalance of under 0.2 electron followed the gradient poorly.", "At Sc1, Sc2, Sc3, Sc4 and Co, a coarser mesh of k-points may change the gradient by up to a quarter, or by 0.04 × 10²¹ V/m² where it is small.", "The gradients are those of the magnetic state, whose order, uneven filling of the orbitals or slight distortion can give a site a gradient or an asymmetry that the structure's symmetry forbids. Where it makes a site's atoms differ, the largest is given. Vzz runs from +1.05 to +1.09 at Co. An NQR line leaves out the hyperfine field of that order, which would split it.", "The remaining notes are on the crystal's structure and ground state.", "The magnetic order is undecided, since the lowest states are too close to rank with confidence. DFT often gives a metal weak moments that the real one lacks, so this one's may not be real."]}, "run_times": {"this_property": ["r²SCAN single point with electric field gradients, 2 runs (48 atoms, spin-polarised): 10 min (100 k-points) and 14 min (144 k-points) on 16 vCPUs (AMD EPYC).", "r²SCAN single point (48 atoms, 108 k-points, spin-polarised): 12 min on 16 vCPUs (AMD EPYC).", "Together these used 9.5 vCPU-hours."]}}